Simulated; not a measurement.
{"formula": "TiW3", "space_group": "Immm", "property": "phonon spectrum", "method": {"name": "harmonic phonons by finite displacements in r²SCAN", "program": "The DFT code for the forces and phonopy 4.13 for the dynamical matrices, with our own scripts for the force constants, their interpolation and the sums", "known_error": "In our tests on crystals that r²SCAN makes metals without moments, the entropy at 298 K was typically 2% from the measured one and at worst 13% too low (13 crystals), the highest optical frequency at Γ, without any longitudinal shift, typically 4% and at worst 14% (14), and the zone's boundary wasn't tested. Those tests had phonopy's usual interpolation, and not this one, which hasn't been tested against measurement. It's least sure for the softest sound waves, which it can make too stiff or too soft, and so for the displacements, above all in layers, chains or molecules."}, "notes": ["The force constants are from frozen waves at 12 distinct wavevectors, on a superlattice that is at least 10 Å across.", "The electrons are smeared by 0.15 eV, which weakens any anomaly that comes from the Fermi surface.", "The sums over the modes are given whether or not the crystal survives to each temperature, and leave out anharmonicity, thermal expansion and the electrons' part.", "The k-points can move a metal's low modes far: in our tests a denser mesh raised one by half in one metal, and made a large imaginary one real in another.", "An instability that the Fermi surface causes between the calculated wavevectors could be missed, as could a weak one to a uniform strain.", "The Debye temperature is that of a Debye spectrum with the same mean frequency, and can lie far from the usual one, which rests on the sound waves.", "Wavevectors q are in the reciprocal axes of the conventional cell.", "The values leave out spin–orbit coupling."], "values": {"has_imaginary_modes": false, "highest_frequency_cm-1": 303, "optical_frequencies_at_gamma_cm-1": [146, 154, 170, 171, 190, 198, 270, 276, 303], "frequencies_at_zone_boundary_cm-1": {"q = (0, 0, 1)": [90, 92, 95, 116, 133, 153, 164, 183, 197, 273, 291, 297], "q = (0, 1/2, 1/2)": [95, 99, 112, 122, 151, 162, 164, 168, 202, 216, 265, 283], "q = (1/2, 0, 1/2)": [136, 137, 144, 145, 156, 167, 180, 185, 194, 247, 271, 286], "q = (1/2, 1/2, 0)": [143, 147, 153, 155, 157, 158, 181, 187, 195, 277, 278, 299]}, "dispersion_cm-1": {"(ζ, 0, 0)": {"ζ = 0": [0, 0, 0, 146, 154, 170, 171, 190, 198, 270, 276, 303], "ζ = 1/4*": [61, 64, 128, 152, 161, 172, 177, 185, 188, 272, 272, 285], "ζ = 1/2": [129, 132, 149, 154, 158, 164, 179, 184, 199, 247, 278, 288], "ζ = 3/4*": [116, 120, 122, 126, 150, 170, 181, 182, 188, 270, 277, 282], "ζ = 1": [90, 92, 95, 116, 133, 153, 164, 183, 197, 273, 291, 297]}, "(0, ζ, 0)": {"ζ = 0": [0, 0, 0, 146, 154, 170, 171, 190, 198, 270, 276, 303], "ζ = 1/4*": [43, 52, 91, 152, 152, 157, 168, 172, 204, 246, 281, 288], "ζ = 1/2": [96, 98, 128, 135, 135, 140, 157, 181, 203, 225, 268, 292], "ζ = 3/4*": [101, 102, 106, 113, 129, 150, 169, 190, 191, 249, 283, 291], "ζ = 1": [90, 92, 95, 116, 133, 153, 164, 183, 197, 273, 291, 297]}, "(0, 0, ζ)": {"ζ = 0": [0, 0, 0, 146, 154, 170, 171, 190, 198, 270, 276, 303], "ζ = 1/4*": [23, 26, 44, 144, 149, 167, 169, 193, 197, 268, 276, 302], "ζ = 1/2": [46, 52, 86, 136, 136, 159, 166, 194, 196, 268, 280, 299], "ζ = 3/4*": [69, 78, 116, 120, 125, 153, 165, 189, 196, 271, 287, 298], "ζ = 1": [90, 92, 95, 116, 133, 153, 164, 183, 197, 273, 291, 297]}}, "density_of_states": {"bin_width_cm-1": 20, "percent_of_modes": [0, 0, 1, 2, 4, 5, 11, 20, 16, 14, 1, 1, 3, 9, 11, 0]}, "mean_frequency_cm-1": 181, "mean_frequency_by_element_cm-1": {"Ti": 262, "W": 154}, "debye_temperature_of_the_mean_frequency_K": 347, "widest_gap_cm-1": 11, "branch_groups": [{"branches": 9, "range_cm-1": [0, 205], "kinetic_energy_percent": {"W": 97}}, {"branches": 3, "range_cm-1": [216, 303], "kinetic_energy_percent": {"Ti": 91}}], "zero_point_energy_meV_per_atom": 33.6, "vibrational_free_energy_meV_per_atom": {"50 K": 33, "100 K": 31, "200 K": 14, "298 K": -13, "600 K": -139, "1000 K": -364}, "vibrational_entropy_J_per_K_mol_atoms": {"50 K": 2.1, "100 K": 9.0, "200 K": 21.9, "298 K": 30.9, "600 K": 47.7, "1000 K": 60.3}, "isochoric_heat_capacity_J_per_K_mol_atoms": {"50 K": 5.4, "100 K": 14.8, "200 K": 21.5, "298 K": 23.3, "600 K": 24.5, "1000 K": 24.8}, "isochoric_specific_heat_at_298_K_J_per_g_K": 0.155, "mean_on_site_force_constant_N_per_m": {"Ti": 199, "W": 272}, "rms_displacement_along_one_axis_at_298_K_Å": {"Ti": 0.059, "W": 0.051}, "rms_displacement_along_one_axis_at_0_K_Å": {"Ti": 0.038, "W": 0.026}, "rms_displacement_by_axis_at_298_K_Å": {"Ti": {"a": 0.06, "b": 0.059, "c": 0.057}, "W": {"a": 0.05, "b": 0.051, "c": 0.051}}}, "structure": {"cell": {"a": 3.159, "b": 4.448, "c": 9.016}, "sites": [["Ti", "2a", 0, 0, 0], ["W", "2c", 0.5, 0.5, 0], ["W", "4j", 0.5, 0, 0.2562]], "relaxed_in": "r²SCAN", "starting_structure": "a calculated one, made by putting other elements into a structure from the Materials Project or the Crystallography Open Database and relaxing it with the learned potential PET-OMat"}, "ground_state": {"method": "r²SCAN", "program": "dft", "energy_above_hull_meV_per_atom": 23, "magnetic_order": "none"}, "notes_on_the_results": {"notes": ["For the interpolation, each force constant is shared among its pair's periodic images, with weights that fall as the seventh power of their distance, and the shares are then adjusted to meet Born and Huang's conditions of rotational invariance and zero stress. That leaves the modes at the superlattice's own wavevectors as they were calculated.", "The zone's boundary is listed only where a wave doubles the cell. The softest mode there has 100% of its kinetic energy on W, and moves the atoms mostly along a. W moves furthest.", "The dispersion's lines are in the reciprocal axes of the conventional cell, and run from Γ up to the wave that doubles the primitive cell. A point with * is interpolated, which is least sure for the lowest branches, and can make a real mode imaginary, or an imaginary one real."]}, "run_times": {"this_property": ["r²SCAN single point (4 atoms, 3,072 k-points): 23 s on 4 vCPUs (AMD EPYC).", "r²SCAN single point, 45 runs: from 21 s (4 atoms, 3,072 k-points) to 2.0 min (16 atoms, 768 k-points) on 16 vCPUs (AMD EPYC), summing to 57 min.", "phonopy, phonon spectrum and thermal properties from given force constants (4 atoms): 3 s on 4 vCPUs (Intel Xeon).", "phonopy, phonon spectrum and thermal properties from given force constants (4 atoms): 3 s on 1 vCPU (Intel Xeon).", "phonopy, phonon density of states from given force constants (4 atoms): 1 s on 1 vCPU (Intel Xeon).", "phonopy, phonon dispersion from given force constants (4 atoms): 1 s on 1 vCPU (Intel Xeon).", "Together these used 15 vCPU-hours."]}}